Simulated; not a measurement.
{"title": "On β-ZrF₄(100), one Zr atom takes 4 CH₃ in exchange for the surface's halide", "sort": "ligand exchange", "process": "A model of a step in thermal atomic layer etching. Materials and reagents are varied systematically, so this pair needn't be a known or workable etch.", "surface": "β-ZrF₄(100). The reacting atom is one of the top Zr atoms, chosen for its low coordination. It starts with 6 F as neighbours, of which 1 F is terminal.", "notation": "Each energy is that of its equation's right side less the left, so it's negative where energy is released. What isn't in square brackets is a gas.", "series": [{"series": "On fluorides and fluorinated surfaces, a metal atom takes 4 CH₃ in exchange for the surface's halide", "what_changes": "the surface", "here": "β-ZrF₄(100)"}, {"series": "On surfaces of ZrF₄, a metal atom takes 4 CH₃ in exchange for the surface's halide", "what_changes": "the face or the site", "here": "β-ZrF₄(100)"}, {"series": "On β-ZrF₄(100), one Zr atom takes 4 of an anionic ligand in exchange for the surface's halide", "what_changes": "the ligand", "here": "CH₃"}, {"series": "On β-ZrF₄(100), one Zr atom takes one CH₃ after another", "what_changes": "their number", "here": 4}, {"series": "On fluorides and fluorinated surfaces, a metal atom takes as many CH₃ as its valence", "what_changes": "the surface", "here": "β-ZrF₄(100)"}], "method": {"slab": "The slab was cut from the crystal, at r²SCAN+rVV10's lattice, as a stoichiometric and nonpolar one whose ending the learned potential PET-MAD chose. Both its sides were relaxed in r²SCAN+rVV10 before its lowest atoms were held. For this record DFT relaxed all but the 54 held atoms of the slab's 160 (Zr₃₂F₁₂₈), in a periodic cell of 12.59 by 12.59 Å at 75° (1.54 nm²) that is 32.5 Å high.", "dft": "Plane-wave PAW DFT in our DFT code, with a cutoff of 570 eV (around which the plane waves fade out), the Γ point alone, Gaussian smearing of 0.02 eV and a dipole correction. Each gas is one molecule in a box, at the same cutoff. Structures were converged on r²SCAN+rVV10's own forces, to 0.03 eV/Å unless a doubt says otherwise, by our optimiser, in which a learned potential only chooses the next point. Each energy is then a single point with a search for lower electronic states, magnetic ones included. The values in HSE06-D3(BJ), rev-vdW-DF2, RPBE and ωB97M-V are such single points on r²SCAN+rVV10's structures, and not those methods' own minima or saddles. RPBE has no dispersion term, so can put a state that dispersion binds, as it does a large adsorbed molecule, far too high.", "search": "Each changed surface was searched with the potential PET-MAD-S 1.6, learned from r²SCAN without spin, with D3(BJ) added, in 432 to 480 relaxations from random starts, short hot dynamics, ligands placed anew and hops of anions. Only forms in which every ligand is whole and bonded to the reacting atom, and no other metal atom has moved by over 1.6 Å, were counted. Those counts include a deeper search, from new starts and with more moves of anions, for the surface with 3 CH₃ on its Zr atom and 3 F fewer, the surface with 4 CH₃ on its Zr atom and 4 F fewer and the surface without its Zr atom and 4 F. For the surface with 4 CH₃ on its Zr atom and 4 F fewer, DFT also relaxed a form that was found from another start, or on the matching slab of Hf. The vacancy was also searched without the limit on moves, which gained 0.1 eV at most. Molecules' shapes and spins were searched with the learned potential OrbMol-v2. DFT relaxed the lowest one or few of each, and its own lowest is given. A lower form may exist.", "crystal": "The bulk crystal is ZrF₄ in the space group C2/c, relaxed in r²SCAN+rVV10, with a 3×3×4 mesh of k-points."}, "known_errors": ["This sort missed our check against the temperatures at which chlorosilanes and TiCl₄ begin to etch fluoride powders, which tests only an order. Over 17 cases, the energy of an atom's whole removal from one flat face in r²SCAN+rVV10 put 28 of 38 like pairs (74%) in the measured order, where the mark was 75% and chance gives 50%. Those cases rest on seven slabs, and no other ligand or sort of surface was tested.", "A search with twice the effort and another seed led DFT to a form of one of the changed surfaces over 0.1 eV lower in 11 of 46 repeated cases (by up to 1.33 eV). Those repeats were made without any deeper search. On halides, slabs with 1.5 to 2.1 times the atoms changed 12 cases' energies by 0.076 eV on average (2.1% of their mean size), and by at most 0.22. VASP, on the same structures and where it found the same total moments, changed 26 cases' energies by 0.035 eV on average (1.3% of their mean size), and by at most 0.18. A finer k-mesh changed 24 cases' energies by 0.007 eV on average (0.2% of their mean size), and by at most 0.08.", "With two or more ligands on the atom, one search alone can miss a far lower form. ", "Molecules and crystals passed our check of the changes between like cases, against measured or tabulated enthalpies, which include the vibrations that these energies lack. r²SCAN+rVV10's mean errors, with their shares of the enthalpies' mean size, were 0.17 eV (5%) for 19 sublimations of halides, 0.10 eV (9%) for 13 gaseous dimers and adducts, 0.31 eV (33%) for 9 gas reactions that each exchange two to four F for Cl (half of it from InF₃ alone) and 0.33 eV (35%) for 4 reactions that form gaseous acetylacetonates. In the first two groups its values mostly lie above the enthalpies. On r²SCAN+rVV10's structures the four shares were 4, 8, 50 and 52% in HSE06-D3(BJ); 11, 10, 39 and 46% in rev-vdW-DF2; 43, 42, 41 and 53% in RPBE; 4, 5, 35 and 24% in ωB97M-V.", "Energies are electronic ones, extrapolated to no smearing, with no zero-point, thermal or entropy terms and no spin–orbit coupling. They hold for this slab and coverage, and the slab's size wasn't varied for this case.", "These are differences between minima. No barrier was calculated, nor any decomposition of the ligands, and each gas is the one written molecule, though some would condense or form larger ones."], "values": [{"quantity": "energy to take up the last ligand from its acid", "definition": "[the surface with 3 CH₃ on its Zr atom and 3 F fewer] + CH₄ → [the surface with 4 CH₃ on its Zr atom and 4 F fewer] + HF", "eV": {"r²SCAN+rVV10": 3.01, "HSE06-D3(BJ)": 2.88, "rev-vdW-DF2": 2.93, "RPBE": 3.23, "ωB97M-V": 3.01}, "agreement": "The 4 methods with dispersion agree on the sign, and span 0.13 eV, or 4% of r²SCAN+rVV10's value. RPBE, without dispersion, has the same sign as r²SCAN+rVV10."}, {"quantity": "energy for the atom to leave with its ligands", "definition": "[the surface with 4 CH₃ on its Zr atom and 4 F fewer] → [the surface without its Zr atom and 4 F] + Zr(CH₃)₄", "eV": {"r²SCAN+rVV10": 2.28, "HSE06-D3(BJ)": 2.04, "rev-vdW-DF2": 1.47, "RPBE": -1.18, "ωB97M-V": 2.36}, "agreement": "The 4 methods with dispersion agree on the sign, and span 0.89 eV, or 39% of r²SCAN+rVV10's value. RPBE, without dispersion, has the opposite sign to r²SCAN+rVV10."}, {"quantity": "energy for the atom to leave as its plain halide", "definition": "[the starting surface] → [the surface without its Zr atom and 4 F] + ZrF₄", "eV": {"r²SCAN+rVV10": 3.45, "HSE06-D3(BJ)": 3.1, "rev-vdW-DF2": 2.56, "RPBE": 0.65, "ωB97M-V": 3.49}, "agreement": "The 4 methods with dispersion agree on the sign, and span 0.93 eV, or 27% of r²SCAN+rVV10's value. RPBE, without dispersion, has the same sign as r²SCAN+rVV10."}, {"quantity": "energy of the whole removal from this site", "definition": "[the starting surface] + 4 CH₄ → [the surface without its Zr atom and 4 F] + Zr(CH₃)₄ + 4 HF", "eV": {"r²SCAN+rVV10": 13.46, "HSE06-D3(BJ)": 12.62, "rev-vdW-DF2": 12.38, "RPBE": 10.42, "ωB97M-V": 13.33}, "agreement": "The 4 methods with dispersion agree on the sign, and span 1.08 eV, or 8% of r²SCAN+rVV10's value. RPBE, without dispersion, has the same sign as r²SCAN+rVV10."}, {"quantity": "energy of the whole removal from the bulk crystal", "definition": "[one Zr atom's share of the bulk crystal] + 4 CH₄ → Zr(CH₃)₄ + 4 HF", "eV": {"r²SCAN+rVV10": 12.6, "HSE06-D3(BJ)": 11.81, "rev-vdW-DF2": 11.71, "RPBE": 10.15, "ωB97M-V": 12.45}, "agreement": "The 4 methods with dispersion agree on the sign, and span 0.89 eV, or 7% of r²SCAN+rVV10's value. RPBE, without dispersion, has the same sign as r²SCAN+rVV10."}, {"quantity": "energy to take up the last ligand from another reagent", "definition": "[the surface with 3 CH₃ on its Zr atom and 3 F fewer] + Al(CH₃)₃ → [the surface with 4 CH₃ on its Zr atom and 4 F fewer] + AlF(CH₃)₂", "eV": {"r²SCAN+rVV10": 0.84, "HSE06-D3(BJ)": 0.84, "rev-vdW-DF2": 0.83, "RPBE": 1.17, "ωB97M-V": 0.89}, "agreement": "The 4 methods with dispersion agree on the sign, and span 0.06 eV, or 7% of r²SCAN+rVV10's value. RPBE, without dispersion, has the same sign as r²SCAN+rVV10."}, {"quantity": "energy of the whole removal from this site by that reagent", "definition": "[the starting surface] + 4 Al(CH₃)₃ → [the surface without its Zr atom and 4 F] + Zr(CH₃)₄ + 4 AlF(CH₃)₂", "eV": {"r²SCAN+rVV10": 4.78, "HSE06-D3(BJ)": 4.46, "rev-vdW-DF2": 3.97, "RPBE": 2.18, "ωB97M-V": 4.86}, "agreement": "The 4 methods with dispersion agree on the sign, and span 0.89 eV, or 19% of r²SCAN+rVV10's value. RPBE, without dispersion, has the same sign as r²SCAN+rVV10."}], "notes": ["In the search for the surface with 3 CH₃ on its Zr atom and 3 F fewer, the learned potential met a form 3.48 eV below its own lowest, in which a ligand broke up or bonded to another atom than a metal's, and which DFT didn't calculate. That potential is unreliable where electrons pass to such a metal: it put a hydride on ZrF₄ 2.2 eV lower with its H moved to an F, which in r²SCAN+rVV10 is 2.7 eV higher.", "With 3 CH₃, a form with a ligand on a neighbouring atom may lie lower.", "With 3 CH₃, a ligand is mainly bonded to a neighbouring Zr atom.", "In the search for the surface with 4 CH₃ on its Zr atom and 4 F fewer, the learned potential met a form 3.36 eV below the given one, in which a ligand broke up or bonded to another atom than a metal's, and which DFT didn't calculate. That potential is unreliable where electrons pass to such a metal: it put a hydride on ZrF₄ 2.2 eV lower with its H moved to an F, which in r²SCAN+rVV10 is 2.7 eV higher.", "With 4 CH₃, a form with a ligand on a neighbouring atom may lie lower.", "With 4 CH₃, 1 CH₃ lies under the surface, and no way there was calculated. So that state's energy isn't that of binding on top."], "states": {"about": "All of these are r²SCAN+rVV10's, unless a key names another method. An atom's number is its place in the cell, and a bonded neighbour is any atom within about 1.3 times the sum of the covalent radii. A slab's gap and edges are those of the whole thin slab at its k-points, surface states and underside included, so they aren't the material's own. Where a molecule has no bound empty level, its LUMO is a state of its box. The dipole is the whole cell's, and is positive where its positive end is on top. Numbers differ from state to state. Positions are those of the reacting atom, its ligands and their bonded neighbours, or of the atoms around a vacancy, with the vacuum along +z.", "each": [{"state": "the starting surface", "formula": "Zr₃₂F₁₂₈", "bonded_neighbours_Å": {"Zr25": "F143 1.87, F133 2.02, F110 2.03, F119 2.04, F124 2.05, F116 2.12"}, "bonds_that_tie_it_to_the_surface_Å": {"Zr25": [2.02, 2.03, 2.04, 2.05, 2.12]}, "bader_charges_e": {"Zr25": 2.88}, "gap_eV": {"r²SCAN+rVV10": 5.56, "HSE06-D3(BJ)": 7.06}, "band_edges_from_the_vacuum_eV": {"r²SCAN+rVV10": {"highest_filled": -10.82, "lowest_empty": -5.26}, "HSE06-D3(BJ)": {"highest_filled": -11.98, "lowest_empty": -4.92}}, "dipole_e_Å": 0.01, "positions_Å": "Zr25 15.18 11.83 17.91; F110 17.09 11.22 18.23; F116 15.98 12.85 16.23; F119 13.26 11.81 17.20; F124 15.23 10.32 16.52; F133 14.82 13.74 18.44; F143 14.66 11.03 19.52"}, {"state": "the surface with 3 CH₃ on its Zr atom and 3 F fewer", "formula": "Zr₃₂C₃H₉F₁₂₅", "other_starts_relaxed_by_dft_lie_higher_by_eV": [0.1, 0.26, 0.56], "bonded_neighbours_Å": {"Zr25": "F123 2.12, F118 2.15, F142 2.22, F115 2.28, C162 2.21, C158 2.25, C166 2.69, H167 2.31"}, "bonds_that_tie_it_to_the_surface_Å": {"Zr25": [2.12, 2.15, 2.22, 2.28]}, "ligands'_bonds_to_metal_atoms_Å": ["CH₃: C158–Zr25 2.25", "CH₃: C162–Zr25 2.21", "CH₃: C166–Zr21 2.28, C166–Zr25 2.69"], "rise_from_its_starting_place_Å": 0.16, "bader_charges_e": {"Zr25": 2.55, "C158": -0.48, "C162": -0.51, "C166": -0.59, "sum over the ligands": -1.52}, "gap_eV": {"r²SCAN+rVV10": 2.47, "HSE06-D3(BJ)": 3.49}, "dipole_e_Å": 0.39}, {"state": "the surface with 4 CH₃ on its Zr atom and 4 F fewer", "formula": "Zr₃₂C₄H₁₂F₁₂₄", "other_starts_relaxed_by_dft_lie_higher_by_eV": [0.12, 0.12], "bonded_neighbours_Å": {"Zr25": "F117 2.08, F141 2.28, F122 2.38, C157 2.21, C161 2.21, C165 2.62, C169 2.63, H172 2.34"}, "bonds_that_tie_it_to_the_surface_Å": {"Zr25": [2.08, 2.28, 2.38]}, "ligands'_bonds_to_metal_atoms_Å": ["CH₃: C157–Zr25 2.21", "CH₃: C161–Zr25 2.21", "CH₃: C165–Zr25 2.62, C165–Zr27 2.31", "CH₃: C169–Zr21 2.27, C169–Zr25 2.63"], "rise_from_its_starting_place_Å": 0.57, "bader_charges_e": {"Zr25": 2.44, "C157": -0.5, "C161": -0.49, "C165": -0.53, "C169": -0.58, "sum over the ligands": -1.95}, "gap_eV": {"r²SCAN+rVV10": 2.48, "HSE06-D3(BJ)": 3.49}, "band_edges_from_the_vacuum_eV": {"r²SCAN+rVV10": {"highest_filled": -7.09, "lowest_empty": -4.61}, "HSE06-D3(BJ)": {"highest_filled": -7.73, "lowest_empty": -4.24}}, "dipole_e_Å": 0.54, "positions_Å": "Zr21 18.89 9.62 17.92; Zr25 14.80 11.67 18.48; Zr27 16.77 14.52 15.09; F117 13.15 11.61 17.22; F122 15.28 10.27 16.62; F141 13.85 13.74 18.30; C157 15.15 12.64 20.43; H158 14.14 12.88 20.80; H159 15.64 12.03 21.19; H160 15.69 13.59 20.35; C161 14.07 9.83 19.47; H162 14.57 9.72 20.44; H163 13.00 9.96 19.66; H164 14.21 8.90 18.92; C165 16.22 12.94 16.68; H166 15.17 12.83 16.40; H167 16.42 13.48 17.61; H168 16.83 12.07 16.50; C169 17.10 10.52 18.99; H170 17.14 10.53 20.08; H171 17.18 11.53 18.58; H172 16.30 9.88 18.62"}, {"state": "CH₄", "formula": "CH₄", "bonded_neighbours_Å": {"H1": "C2 1.09"}, "bader_charges_e": {"H1": -0.01, "C2": 0.02}}, {"state": "HF", "formula": "HF", "bonded_neighbours_Å": {"H1": "F2 0.92"}, "bader_charges_e": {"H1": 0.72, "F2": -0.72}}, {"state": "the surface without its Zr atom and 4 F", "formula": "Zr₃₁F₁₂₄", "other_starts_relaxed_by_dft_lie_higher_by_eV": [0.0, 0.06, 0.11, 0.2], "bonded_neighbours_Å": {"F121": "Zr27 1.91", "F129": "Zr24 1.89", "F109": "Zr21 1.89", "Zr24": "F139 1.89, F129 1.89, F114 2.02, F115 2.12, F140 2.15, F120 2.17", "Zr21": "F109 1.89, F137 1.89, F138 2.05, F110 2.08, F112 2.13, F124 2.15", "Zr23": "F144 1.86, F111 2.04, F113 2.07, F116 2.07, F132 2.08, F123 2.09", "Zr26": "F89 2.03, F69 2.04, F120 2.05, F91 2.05, F67 2.09, F131 2.10, F128 2.11", "F116": "Zr23 2.07, Zr7 2.21"}, "gap_eV": {"r²SCAN+rVV10": 5.34, "HSE06-D3(BJ)": 6.87}, "dipole_e_Å": -0.05, "positions_Å": "Zr21 18.72 9.60 18.00; Zr23 11.12 11.19 16.97; Zr24 13.94 15.61 17.89; Zr26 16.74 14.57 15.05; F109 17.22 10.01 19.06; F116 12.07 10.85 15.17; F121 15.20 10.43 16.27; F129 13.27 13.93 18.42"}, {"state": "Zr(CH₃)₄", "formula": "ZrC₄H₁₂", "bonded_neighbours_Å": {"Zr1": "C2 2.22, C14 2.22, C6 2.22, C10 2.22"}, "bader_charges_e": {"Zr1": 2.2, "C2": -0.52, "C6": -0.52, "C10": -0.52, "C14": -0.52}, "homo_lumo_gap_eV": {"r²SCAN+rVV10": 4.87, "HSE06-D3(BJ)": 5.87}, "positions_Å": "Zr1 8.89 8.48 8.86; C2 8.37 10.13 7.47; H3 7.46 9.90 6.90; H4 8.20 11.07 8.02; H5 9.17 10.31 6.75; C6 10.84 7.61 8.26; H7 10.77 6.52 8.14; H8 11.19 8.03 7.32; H9 11.61 7.80 9.02; C10 7.32 6.92 8.77; H11 7.73 5.96 8.41; H12 6.87 6.74 9.75; H13 6.51 7.20 8.08; C14 9.03 9.27 10.92; H15 8.90 10.36 10.95; H16 8.26 8.83 11.57; H17 10.00 9.04 11.37"}, {"state": "ZrF₄", "formula": "ZrF₄", "bonded_neighbours_Å": {"Zr1": "F5 1.90, F3 1.90, F2 1.90, F4 1.90"}, "bader_charges_e": {"Zr1": 2.75, "F5": -0.69}}, {"state": "Al(CH₃)₃", "formula": "AlC₃H₉", "bonded_neighbours_Å": {"Al1": "C2 1.95, C10 1.95, C6 1.95"}, "bader_charges_e": {"Al1": 2.35, "C10": -0.75}}, {"state": "AlF(CH₃)₂", "formula": "AlC₂H₆F", "bonded_neighbours_Å": {"Al1": "F2 1.66, C3 1.94, C7 1.94"}, "bader_charges_e": {"Al1": 2.41, "F2": -0.89, "C7": -0.77}}]}, "run_times": ["r²SCAN+rVV10 relaxation in our DFT code, with the learned potential PET-MAD choosing the steps, 23 runs (155 to 172 atoms): 52 to 981 s each on 16 vCPUs (AMD EPYC, Intel Xeon).", "r²SCAN+rVV10 single point in our DFT code, with a search for lower electronic states, 23 runs (155 to 172 atoms): 105 to 871 s each on 16 vCPUs (AMD EPYC, AMD EPYC 9755, Intel Xeon).", "search for low forms with the learned potential PET-MAD and D3(BJ), 6 runs (155 to 172 atoms): 1,790 to 3,396 s each on 16 vCPUs (AMD EPYC, Intel Xeon).", "search for low forms with the learned potential PET-MAD and D3(BJ), 6 runs (155 to 172 atoms): 2,880 to 3,748 s each on 32 vCPUs (AMD EPYC).", "rev-vdW-DF2 single point in our DFT code, with a search for lower electronic states, 5 runs (155 to 172 atoms): 51 to 243 s each on 16 vCPUs (AMD EPYC, Intel Xeon).", "RPBE single point in our DFT code, with a search for lower electronic states, 5 runs (155 to 172 atoms): 42 to 173 s each on 16 vCPUs (AMD EPYC, Intel Xeon).", "HSE06-D3(BJ) single point in our DFT code, with a search for lower electronic states, 3 runs (155 to 169 atoms): 21 to 25 s each on one H200.", "ωB97M-V single point in our DFT code, with a search for lower electronic states, 2 runs (160 to 169 atoms): 59 to 77 s each on one H200.", "HSE06-D3(BJ) single point in our DFT code, with a search for lower electronic states, 2 runs (155 to 172 atoms): 22 to 24 s each on one H100.", "ωB97M-V single point in our DFT code, with a search for lower electronic states, 3 runs (155 to 172 atoms): 62 to 78 s each on one H100.", "search for a molecule's low forms with the learned potential OrbMol-v2, 6 runs (2 to 17 atoms): 12 to 33 s each on 8 vCPUs (AMD EPYC, Intel Xeon).", "r²SCAN+rVV10 relaxation of a molecule in our DFT code, with the learned potential OrbMol-v2 choosing the steps, 6 runs (2 to 17 atoms): 12 to 104 s each on 16 vCPUs (AMD EPYC).", "r²SCAN+rVV10 single point of a molecule in our DFT code, with a search for lower electronic states, 6 runs (2 to 17 atoms): 32 to 111 s each on 8 vCPUs (AMD EPYC).", "rev-vdW-DF2 single point of a molecule in our DFT code, with a search for lower electronic states, 6 runs (2 to 17 atoms): 18 to 59 s each on 8 vCPUs (AMD EPYC).", "RPBE single point of a molecule in our DFT code, with a search for lower electronic states, 6 runs (2 to 17 atoms): 9 to 34 s each on 8 vCPUs (AMD EPYC).", "HSE06-D3(BJ) single point of a molecule in our DFT code, with a search for lower electronic states, 4 runs (2 to 13 atoms): 19 to 41 s each on 8 vCPUs (AMD EPYC).", "ωB97M-V single point of a molecule in our DFT code, with a search for lower electronic states, 2 runs (2 to 5 atoms): 66 to 72 s each on 8 vCPUs (AMD EPYC).", "HSE06-D3(BJ) single point of a molecule in our DFT code, with a search for lower electronic states, 2 runs (5 to 17 atoms): 12 to 13 s each on one H200.", "ωB97M-V single point of a molecule in our DFT code, with a search for lower electronic states, 4 runs (5 to 17 atoms): 14 to 19 s each on one H200.", "a run of our DFT code that needed more memory, 2 runs (10 to 13 atoms): 31 to 49 s each on 8 vCPUs (AMD EPYC).", "r²SCAN+rVV10 single point of the bulk crystal in our DFT code, with a search for lower electronic states (30 atoms): 18 s on 16 vCPUs (AMD EPYC).", "rev-vdW-DF2 single point of the bulk crystal in our DFT code, with a search for lower electronic states (30 atoms): 11 s on 16 vCPUs (AMD EPYC).", "RPBE single point of the bulk crystal in our DFT code, with a search for lower electronic states (30 atoms): 10 s on 16 vCPUs (AMD EPYC).", "HSE06-D3(BJ) single point of the bulk crystal in our DFT code, with a search for lower electronic states (30 atoms): 23 s on one H200.", "ωB97M-V single point of the bulk crystal in our DFT code, with a search for lower electronic states (30 atoms): 36 s on one H200."]}